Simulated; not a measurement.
{"material": "amorphous Nb₀.₆Hf₀.₄O₂.₃ on GaN", "family": "amorphous insulators on GaN and silicon carbide", "design": {"channel": "GaN", "host": "Nb", "guest": "Hf", "share": 0.4, "nitrogen": 0}, "what": "one cell of amorphous Nb₀.₆Hf₀.₄O₂.₃", "formula": "Hf12Nb18O69", "method": "Quenched from the melt with the learned potential PET-MAD, which also gave the vibrations, and relaxed with its cell in r²SCAN (our DFT code). The gap with vibrations is from one snapshot, so its difference from the gap at rest is noisy. A gap is at Γ. It passes over one filled level for every 20 anions, and up to as many empty ones that are spread over fewer than ten atoms. The number of empty levels that are passed over is 1 in r²SCAN, 1 in HSE06, and in dielectric-dependent PBE0 1 at rest and 0 in the snapshot. So those four gaps may not all end on the same level. With no empty level passed over in each, and the same filled ones, the gaps would be 3.31, 4.35, 5.10 and 4.93 eV. Our DFT code is version 0.2.0, and VASP is version 6.6.1, in our patched build r10. PET-MAD gives forces in two ways, as the gradient of its energy and by a quicker direct prediction, which needn't agree with it. This cell was quenched with the gradient, and the glasses in the method's own check against measurements with the direct forces. The optical permittivity is from r²SCAN in VASP.", "check_against_measurements": {"summary": "Barriers for holes were compared with 18 photoemission values from three groups, mostly of simple oxides on GaN. A change of insulator within one group's values was 0.63 eV off, against 1.03 eV for predicting no change, but among the metal oxides alone it was hardly better than predicting no change. Barriers for electrons failed the same check (1.6 eV off, no better than no change), and oxynitrides, the interface's own dipole and the other properties are unchecked.", "properties": {"barrier for holes": {"bar": "missed, with an error in a change of 0.63 eV, where 0.5 was allowed and predicting no change gives 1.03", "least_change_taken_as_resolved": "0.65 eV"}}, "failed": {"barrier for electrons": "an error in a change of 1.63 eV, against a bar of 0.50 and 1.60 for predicting no change"}}, "known_limit": "Against 12 measured cases on GaN and SiC, ten of this method's conduction edges were within about 0.8 eV, as often high as low. MgO's was about 3 eV too low, and that of an oxide of Al and Ti 1.5 eV too high. So a change in the barrier for electrons between insulators was no better than predicting none.", "caveats": ["By our own rule, a cell is partly crystallised if its cations' strongest Bragg peak is over half a perfect crystal's. Glassy ones have 0.15 to 0.4 of it, and some lie between.", "The hybrid's gaps of these glasses can miss those of real films by about 2 eV either way. Silica's is 9.9 eV against a measured 8.9 (Afanas'ev and Stesmans, 2000), and MgO's barriers on GaN are 2.3 eV for holes and 0.1 for electrons, against a measured 1.2 and 2.8 (Supardan and colleagues, 2019)."], "quench_ps": 13.8, "partly_crystallised": false, "density_g_cm3": 5.53, "optical_permittivity_zz": 4.035, "gap_ev": {"r2scan": 3.436, "hse06": 4.476, "dielectric_dependent_pbe0": 5.222, "dielectric_dependent_pbe0_with_vibrations": 4.927}, "cations": {"Hf": {"anions_around": 6.0, "median_bond_angstrom": 2.089}, "Nb": {"anions_around": 5.444, "median_bond_angstrom": 1.947}}, "largest_force_left_ev_angstrom": 0.018, "structure_from_learned_potential": {"lattice_angstrom": [[11.396, 0.0, 0.0], [0.0, 11.396, 0.0], [0.0, 0.0, 11.396]], "sites_fractional": [["O", 0.4529, 0.418, 0.7394], ["Nb", 0.0593, 0.0024, 0.0093], ["O", 0.8416, 0.4441, 0.9239], ["O", 0.203, 0.576, 0.7452], ["Nb", 0.7002, 0.135, 0.4817], ["O", 0.2791, 0.7947, 0.8936], ["O", 0.706, 0.1828, 0.0073], ["Nb", 0.0564, 0.5053, 0.7129], ["O", 0.0394, 0.0162, 0.8508], ["O", 0.2841, 0.5571, 0.4879], ["Hf", 0.396, 0.9463, 0.967], ["O", 0.1613, 0.6666, 0.2108], ["O", 0.4811, 0.1601, 0.7532], ["O", 0.4978, 0.7952, 0.0007], ["O", 0.2489, 0.1744, 0.1817], ["Hf", 0.2831, 0.3889, 0.4127], ["Hf", 0.9698, 0.3262, 0.9902], ["Nb", 0.7461, 0.8817, 0.7123], ["O", 0.7339, 0.7573, 0.8134], ["Nb", 0.256, 0.2073, 0.0179], ["O", 0.522, 0.1371, 0.5355], ["O", 0.7751, 0.9999, 0.8325], ["O", 0.7179, 0.8401, 0.0639], ["Hf", 0.7036, 0.8321, 0.4094], ["O", 0.4103, 0.1414, 0.995], ["O", 0.3808, 0.9492, 0.7862], ["O", 0.2321, 0.2308, 0.8404], ["O", 0.5039, 0.8294, 0.2445], ["O", 0.8955, 0.018, 0.0413], ["O", 0.5366, 0.3584, 0.9746], ["O", 0.8657, 0.2905, 0.1319], ["O", 0.0484, 0.1638, 0.6541], ["Hf", 0.1517, 0.6371, 0.4019], ["O", 0.2321, 0.0271, 0.9899], ["O", 0.7054, 0.6229, 0.0351], ["O", 0.1035, 0.0085, 0.4246], ["O", 0.0716, 0.4226, 0.085], ["O", 0.8991, 0.5632, 0.2237], ["O", 0.663, 0.2822, 0.7686], ["O", 0.8512, 0.9465, 0.3749], ["Nb", 0.7316, 0.2194, 0.1831], ["Hf", 0.2059, 0.4894, 0.1557], ["Hf", 0.9836, 0.7547, 0.61], ["O", 0.9193, 0.6656, 0.9893], ["O", 0.9529, 0.6359, 0.7474], ["O", 0.8901, 0.236, 0.8392], ["Nb", 0.5762, 0.7371, 0.1257], ["O", 0.3123, 0.3623, 0.0529], ["Nb", 0.8527, 0.6859, 0.1514], ["Nb", 0.2117, 0.0873, 0.3221], ["O", 0.9116, 0.4047, 0.6551], ["O", 0.6755, 0.2909, 0.5373], ["O", 0.3004, 0.1233, 0.6188], ["O", 0.6023, 0.3183, 0.2048], ["O", 0.033, 0.7815, 0.4318], ["O", 0.3536, 0.4218, 0.2575], ["O", 0.718, 0.7324, 0.2608], ["Nb", 0.4173, 0.8493, 0.3931], ["Hf", 0.4806, 0.4168, 0.1234], ["O", 0.0533, 0.596, 0.5482], ["O", 0.919, 0.9042, 0.6895], ["O", 0.7892, 0.7878, 0.5609], ["Hf", 0.5618, 0.2027, 0.9097], ["O", 0.0547, 0.411, 0.842], ["O", 0.2148, 0.2262, 0.4088], ["O", 0.144, 0.4753, 0.3304], ["O", 0.0798, 0.1861, 0.0167], ["Hf", 0.5291, 0.2965, 0.6368], ["O", 0.5449, 0.7702, 0.4605], ["O", 0.3724, 0.8989, 0.5678], ["O", 0.3962, 0.6841, 0.6859], ["O", 0.1484, 0.8054, 0.6621], ["O", 0.3168, 0.8582, 0.1147], ["O", 0.2689, 0.5977, 0.0296], ["Nb", 0.8002, 0.3774, 0.7683], ["O", 0.419, 0.3793, 0.5227], ["Nb", 0.7273, 0.9967, 0.022], ["O", 0.0824, 0.837, 0.017], ["Nb", 0.2963, 0.8017, 0.7305], ["O", 0.7749, 0.189, 0.345], ["O", 0.631, 0.9892, 0.4204], ["O", 0.5964, 0.9381, 0.6678], ["O", 0.2897, 0.7587, 0.3825], ["O", 0.9534, 0.8057, 0.207], ["Nb", 0.1936, 0.2244, 0.6846], ["Nb", 0.9984, 0.9142, 0.3286], ["Nb", 0.2136, 0.7479, 0.0678], ["Hf", 0.3426, 0.515, 0.6547], ["O", 0.7968, 0.0824, 0.6023], ["Hf", 0.9187, 0.0865, 0.7456], ["O", 0.5702, 0.0089, 0.9495], ["O", 0.7253, 0.5261, 0.7649], ["O", 0.5102, 0.5872, 0.1463], ["O", 0.3503, 0.0049, 0.3478], ["O", 0.0888, 0.0067, 0.2082], ["Nb", 0.793, 0.6157, 0.8971], ["O", 0.1961, 0.3822, 0.6229], ["Nb", 0.45, 0.0278, 0.6415], ["O", 0.6967, 0.051, 0.1761]]}, "structure_after_r2scan": {"lattice_angstrom": [[11.522, 0.072, 0.041], [0.072, 11.381, 0.028], [0.041, 0.028, 11.262]], "sites_fractional": [["O", 0.4564, 0.423, 0.7378], ["Nb", 0.0599, 0.0014, 0.0134], ["O", 0.8428, 0.444, 0.923], ["O", 0.1985, 0.565, 0.7471], ["Nb", 0.7018, 0.1339, 0.4821], ["O", 0.2821, 0.7949, 0.8927], ["O", 0.7056, 0.1855, 0.0055], ["Nb", 0.0544, 0.5005, 0.709], ["O", 0.0416, 0.0156, 0.8517], ["O", 0.2816, 0.5565, 0.4864], ["Hf", 0.3977, 0.9484, 0.969], ["O", 0.1617, 0.6675, 0.2083], ["O", 0.4795, 0.1636, 0.7521], ["O", 0.4995, 0.7952, 0.0007], ["O", 0.2491, 0.1712, 0.1829], ["Hf", 0.277, 0.3871, 0.4143], ["Hf", 0.9684, 0.3242, 0.9904], ["Nb", 0.7467, 0.8832, 0.7122], ["O", 0.7363, 0.7584, 0.8148], ["Nb", 0.2545, 0.2059, 0.0156], ["O", 0.5243, 0.1382, 0.5334], ["O", 0.7768, 0.0004, 0.8347], ["O", 0.7171, 0.8425, 0.0635], ["Hf", 0.7019, 0.8325, 0.4108], ["O", 0.4091, 0.1409, 0.9942], ["O", 0.3842, 0.9516, 0.7878], ["O", 0.2307, 0.2284, 0.8358], ["O", 0.5056, 0.8292, 0.2446], ["O", 0.8968, 0.0177, 0.041], ["O", 0.5287, 0.3583, 0.9739], ["O", 0.863, 0.2922, 0.1324], ["O", 0.048, 0.1601, 0.6501], ["Hf", 0.1519, 0.6386, 0.3987], ["O", 0.2324, 0.0269, 0.9901], ["O", 0.71, 0.6248, 0.0365], ["O", 0.1027, 0.0069, 0.4274], ["O", 0.0685, 0.427, 0.0783], ["O", 0.9077, 0.5711, 0.2318], ["O", 0.661, 0.2844, 0.7698], ["O", 0.8508, 0.9494, 0.382], ["Nb", 0.7291, 0.2217, 0.182], ["Hf", 0.2021, 0.4876, 0.1527], ["Hf", 0.9862, 0.7548, 0.6124], ["O", 0.921, 0.665, 0.99], ["O", 0.9525, 0.6328, 0.7487], ["O", 0.8881, 0.2342, 0.839], ["Nb", 0.5801, 0.7358, 0.1249], ["O", 0.3075, 0.3597, 0.0511], ["Nb", 0.8568, 0.6895, 0.1533], ["Nb", 0.2104, 0.0869, 0.3246], ["O", 0.9091, 0.4021, 0.6506], ["O", 0.6768, 0.2904, 0.5382], ["O", 0.3015, 0.1205, 0.6159], ["O", 0.5982, 0.3185, 0.2046], ["O", 0.0337, 0.7827, 0.4326], ["O", 0.3493, 0.4193, 0.2571], ["O", 0.7187, 0.7327, 0.2616], ["Nb", 0.4175, 0.8483, 0.3921], ["Hf", 0.4764, 0.4185, 0.1249], ["O", 0.0529, 0.5954, 0.5471], ["O", 0.9195, 0.903, 0.691], ["O", 0.7891, 0.7887, 0.5625], ["Hf", 0.5608, 0.204, 0.9101], ["O", 0.052, 0.4005, 0.8358], ["O", 0.2094, 0.2241, 0.4141], ["O", 0.142, 0.4755, 0.3299], ["O", 0.0805, 0.1862, 0.018], ["Hf", 0.5293, 0.2995, 0.6348], ["O", 0.5454, 0.7725, 0.4635], ["O", 0.3743, 0.8989, 0.572], ["O", 0.3896, 0.6826, 0.6842], ["O", 0.1492, 0.8029, 0.663], ["O", 0.3178, 0.8585, 0.1181], ["O", 0.2782, 0.5945, 0.0321], ["Nb", 0.7993, 0.3756, 0.7661], ["O", 0.4134, 0.3753, 0.5223], ["Nb", 0.7289, 0.9984, 0.0201], ["O", 0.0873, 0.8364, 0.0196], ["Nb", 0.2982, 0.8072, 0.726], ["O", 0.7739, 0.1908, 0.3448], ["O", 0.6315, 0.9908, 0.4186], ["O", 0.5983, 0.9416, 0.6691], ["O", 0.2917, 0.7581, 0.3825], ["O", 0.951, 0.8126, 0.2072], ["Nb", 0.1911, 0.2209, 0.6791], ["Nb", 0.9958, 0.9178, 0.3311], ["Nb", 0.2213, 0.7474, 0.0642], ["Hf", 0.3393, 0.5136, 0.6545], ["O", 0.7967, 0.0807, 0.6051], ["Hf", 0.9213, 0.0843, 0.746], ["O", 0.5713, 0.0106, 0.9519], ["O", 0.7286, 0.527, 0.7631], ["O", 0.5157, 0.5861, 0.1471], ["O", 0.3491, 0.0046, 0.3519], ["O", 0.0866, 0.0106, 0.2093], ["Nb", 0.7973, 0.6148, 0.8961], ["O", 0.1927, 0.3785, 0.616], ["Nb", 0.4516, 0.0315, 0.6416], ["O", 0.6988, 0.0535, 0.1773]]}, "run_times": ["r²SCAN and HSE06 on the channel's crystal in our DFT code (4 atoms): 11 s on 16 vCPUs (Intel Xeon).", "melt and quench of the insulator on the channel with PET-MAD, 10 runs (276 atoms): 835 to 1,958 s each on 16 vCPUs (AMD EPYC, Intel Xeon).", "r²SCAN relaxation of the stack in our DFT code, 10 runs (366 atoms): 348 to 1,530 s each on 16 vCPUs (AMD EPYC, Intel Xeon).", "melt, quench and vibrations of the glass with PET-MAD, on its energy's gradient, 6 runs (99 atoms): 2,327 to 3,731 s each on 4 vCPUs (AMD EPYC, Intel Xeon).", "r²SCAN relaxation of the glass in our DFT code, 6 runs (99 atoms): 388 to 841 s each on 16 vCPUs (AMD EPYC, Intel Xeon).", "levels of the glass in our DFT code, once with HSE06 and twice with dielectric-dependent PBE0, 6 runs (99 atoms): 376 to 937 s each on 16 vCPUs (AMD EPYC, Intel Xeon)."]}